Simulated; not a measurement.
{"formula": "ScRhGa2", "space_group": "Cmcm", "property": "relaxed structure and formation energy", "method": {"name": "r²SCAN", "program": "dft", "known_error": "On alloys and other crystals with few anions or none in our tests, it missed measured formation enthalpies by 0.05 eV per atom and volumes by 1.5% on average. Its competing phases and elements may have used one too. Put on one zero, their energies agreed within 0.13 meV per atom in nine of ten, but about one magnetic run in fifty ended in another state."}, "notes": ["A learned potential took the relaxation's first steps, and DFT finished it. No distortion of lower symmetry was looked for, except any that an order of spins or orbitals brings, so the crystal may be unstable against one.", "The hull is built from a list of measured and predicted phases of these elements, in the same method. Most of those were relaxed by a learned potential and then loosely by DFT, which in a few left the potential's cell as it was.", "In our tests the cohesive energies of 22 transition metals missed by 0.4 eV per atom on average, and a compound carries its elements' errors in proportion.", "The states at the Fermi level are averaged over about 0.1 eV.", "The formation energy is relative to hcp Sc (ferromagnetic in r²SCAN, unlike the real metal; the moments lower that metal by about 40 meV per Sc atom), fcc Rh and α-Ga."], "structure": {"cell": {"a": 4.209, "b": 9.634, "c": 6.514}, "sites": [["Sc", "4c", 0, 0.0809, 0.25], ["Rh", "4c", 0, 0.7978, 0.25], ["Ga", "8f", 0, 0.3676, 0.0511]], "relaxed_in": "r²SCAN", "before_relaxation": {"source": "a calculated one from the Open Quantum Materials Database", "space_group": "P2_1/m", "cell": {"a": 4.244, "b": 6.567, "c": 5.254, "beta": 112.53}, "sites": [["Sc", "2e", 0.0792, 0.25, 0.1625], ["Rh", "2e", 0.8076, 0.25, 0.5952], ["Ga", "4f", 0.3747, 0.0505, 0.7366]]}}, "values": {"formation_energy_eV_per_atom": -0.814, "energy_above_hull_meV_per_atom": 24, "cohesive_energy_eV_per_atom": 4.6, "band_gap_eV": 0.0, "states_at_fermi_level_per_eV_per_atom": 0.58, "unenhanced_sommerfeld_coefficient_mJ_per_K2_per_mol_of_atoms": 1.36, "density_g_per_cm3": 7.23, "volume_Å3_per_atom": 16.51, "magnetic_order": "none", "dimensions_of_bonding": 3, "is_polar": false, "nearest_neighbours_Å": {"Rh–Ga": 2.53, "Sc–Rh": 2.73}, "neighbours": {"Sc": "3 Rh (1 at 2.73 and 2 at 2.97 Å), 10 Ga (4 at 2.92, 2 at 3.05 and 4 at 3.21 Å) and 2 Sc at 3.61 Å [2 more Rh at 3.46 Å]", "Rh": "6 Ga (2 at 2.53 and 4 at 2.56 Å) and 3 Sc (1 at 2.73 and 2 at 2.97 Å)", "Ga": "3 Rh (1 at 2.53 and 2 at 2.56 Å), 2 Ga at 2.59 and 2.64 Å and 5 Sc (2 at 2.92, 1 at 3.05 and 2 at 3.21 Å) [2 more Ga at 3.16 Å]"}, "shortest_distances_of_other_pairs_Å": {"Rh–Rh": 3.99}, "lowest_mixture_of_other_formulas": [{"formula": "Sc3RhGa5", "space_group": "P-62m", "share_of_atoms": 0.409, "formation_energy_eV_per_atom": -0.812, "structure_is_by_analogy": true}, {"formula": "Sc2Rh3Ga9", "space_group": "C2/c", "share_of_atoms": 0.318, "formation_energy_eV_per_atom": -0.7, "structure_is_from": "Alexandria"}, {"formula": "ScRh2Ga", "space_group": "Fm-3m", "share_of_atoms": 0.273, "formation_energy_eV_per_atom": -1.038, "structure_is_from": "the Materials Project"}], "energy_above_that_mixture_meV_per_atom": 24}, "notes_on_the_results": {"notes": ["The crystal's relaxation began in space group P2_1/m with 8 atoms in the primitive cell, and ended within 0.03 Å of the higher symmetry of space group Cmcm.", "Another structure of this formula, one from OQMD in space group P2_1/m, is level with the crystal, and has nearly the same volume.", "No lower state came from starting with parallel or opposed spins."]}, "run_times": {"relaxation_and_ground_state": ["The learned potential PET-MAD, first guess at the structure, which DFT may not use (8 atoms): 13 s on 4 vCPUs (Intel Xeon).", "r²SCAN single point, 8 runs (8 atoms): from 11 s (280 k-points, light settings) to 29 s (280 k-points, spin-polarised, light settings) on 4 vCPUs (AMD EPYC), summing to 2.4 min.", "r²SCAN single point, 4 runs (16 atoms, 144 k-points, spin-polarised, light settings): 14 to 18 s each on 16 vCPUs (AMD EPYC), summing to 63 s.", "r²SCAN relaxation, 2 runs (8 atoms, 8 steps): 17 s (280 k-points) and 35 s (720 k-points) on 16 vCPUs (AMD EPYC).", "r²SCAN single point with band energies (8 atoms, 360 k-points, bands at 480 k-points): 19 s on 16 vCPUs (AMD EPYC).", "Together these used 46 vCPU-minutes."]}}